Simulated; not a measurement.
{"material": "amorphous SiO₂/largely crystalline HfO₂ with an oxide layer of 75% Ba and 25% Y", "family": "dipole layers between amorphous silica and largely crystalline hafnia", "design": {"dopant": "Ba", "codopant": "Y", "share": 25}, "added_cations_1e14_per_cm2": {"Ba": 5.44, "Y": 1.81}, "method": "Learned potentials made this structure. NEP89 quenched the two films, and PET-MAD relaxed them, and then, with every mass set to 25 u, melted the middle of the stack at 5000 K, held it at 3200 K for 4.5 ps, cooled it to 1400 K in 9 ps and then to 100 K, and relaxed it. r²SCAN at 500 eV (PAW, Γ point, dipole correction) then relaxed it for up to 12 steps, towards 0.12 eV/Å. Atoms tagged 0 stayed where the potentials put them, and those tagged 2 moved as one body. The undoped stacks' and crystalline oxides' values were calculated beforehand in the DFT code, with the same PAW files. A threshold shift is the vacuum step of a blank, which is the same stack with a layer of HfO₂, less this stack's.", "check_against_measurements": "This method missed its check: for six elements, differences between mean shifts were 0.32 V off, where 0.25 was allowed and predicting no change gives 0.44. That supports a large change's direction, and not its size. The other quantities are unchecked. No measured shift was compared for Ba. Measured with Y alone, in other stacks: −0.14 V for 0.1 nm of its oxide, and −0.22 V for 0.7 nm (Zheng et al., IEEE Transactions on Electron Devices, 2022).", "limits": "There is no silicon channel, gate metal or fixed charge, and the layer was put at the interface by hand. The potentials have no explicit long-range electrostatics. PET-MAD's energies favour large dipoles more than r²SCAN's do, so it probably exaggerates differences between layers. The slab's free faces can set its gap. The melt's height is fixed by an assumed volume for each oxide, which the added thickness mostly repeats.", "note": "This is one small glass. Its step scatters from glass to glass by 0.6 to 1.2 V, depending on the layer, so only the mean of many is a prediction. A state's shares are as the DFT code divides it among the atoms, and another division would give other shares.", "zero_of_the_shifts": "The blank only adds HfO₂ to HfO₂, which should shift nothing, yet its vacuum step lies 0.26 ± 0.05 V from that of the stack with no layer, for an unknown cause. So the zero of these shifts is unsure by about that much, and those from the blank were mostly more negative than the measured ones.", "threshold_shift_of_all_cells_V": {"mean": -1.22, "standard_error": 0.086, "cells": 128, "mean_from_the_stack_with_no_layer": -0.955}, "r2SCAN": {"vacuum_step_hafnia_less_silica_eV": 0.742, "slab_gap_eV": 3.478, "highest_filled_state_shares": {"O": 0.92, "Si": 0.01, "Hf": 0.05, "Y": 0.0, "Ba": 0.02}, "lowest_empty_state_shares": {"O": 0.71, "Si": 0.26, "Hf": 0.0, "Y": 0.0, "Ba": 0.02}, "threshold_shift_V": -2.33, "largest_force_left_eV_per_angstrom": 0.62, "dopants": {"Ba": {"effective_coordination_number": 5.64, "oxygen_bond_angstrom": 2.73, "share_of_its_oxygens_on_Si": 0.52, "share_of_its_oxygens_on_Hf": 0.44}, "Y": {"effective_coordination_number": 5.35, "oxygen_bond_angstrom": 2.289, "share_of_its_oxygens_on_Si": 0.1, "share_of_its_oxygens_on_Hf": 0.8}}, "Si_O_Si_bridges": 45, "oxygens_on_one_Si": 6, "O_O_bonds": 0}, "structure_from_the_learned_potentials": {"cell_angstrom": [10.5, 10.5, 30.0], "elements": "O Si O O Si O O O O O O O Si Si O O Si Si O O Si O O O O O O Si Si O Si Si O Si Si Si O Si O O O Si Si O O O O O Si Si O O Si Si O O O O O O Si O O O O Si O O O O Si O O O O Hf O O Hf O O O O O O O Hf O O O O O O Hf O O O O Hf O O O Hf Hf O O Hf Hf O O O O O O O O Hf O Hf O Hf Hf O Hf O Hf O Hf O Hf Hf O Hf O O Hf O Hf Hf O O Hf O Hf Y O O Ba O Ba O O Ba O O O O Ba Y Ba Ba", "tags": "11101010001001110000010010011111101100010101111100010010000101001011001012222211221111222121212211221211112221111112122212222121211121212221121111111111111111111", "positions_angstrom": [[3.066, 5.822, 10.416], [1.649, 8.473, 12.146], [0.404, 2.617, 12.013], [10.174, 3.996, 5.43], [4.039, 1.719, 13.602], [6.128, 1.006, 5.908], [5.326, 1.461, 10.099], [4.032, 7.667, 8.532], [0.287, 7.834, 7.746], [8.171, 8.088, 8.096], [3.718, 1.021, 12.101], [9.475, 1.37, 5.822], [5.433, 10.312, 6.802], [3.387, 4.338, 9.762], [9.854, 8.504, 10.064], [6.225, 0.052, 12.054], [9.619, 8.668, 8.496], [2.504, 10.096, 7.064], [2.319, 4.42, 5.809], [2.261, 8.677, 6.262], [0.765, 8.012, 6.202], [6.766, 6.932, 10.122], [1.303, 0.606, 6.691], [10.314, 9.224, 5.591], [8.516, 6.738, 11.886], [5.412, 8.695, 6.485], [7.575, 3.194, 5.732], [2.74, 5.889, 12.029], [4.881, 0.374, 11.204], [4.691, 3.887, 10.591], [6.858, 6.603, 11.753], [7.795, 0.419, 11.745], [10.21, 4.232, 10.042], [4.936, 7.294, 7.227], [5.115, 4.18, 12.153], [0.836, 3.861, 11.167], [6.409, 2.52, 8.035], [6.594, 1.3, 9.096], [6.242, 6.45, 7.674], [2.125, 3.397, 10.213], [8.523, 5.543, 8.654], [9.323, 8.096, 11.576], [10.264, 0.127, 6.475], [7.857, 0.946, 10.104], [1.285, 5.122, 12.126], [1.498, 9.982, 12.563], [6.488, 5.021, 12.04], [6.117, 7.556, 12.751], [9.132, 2.937, 6.139], [0.816, 5.0, 6.062], [6.099, 10.469, 8.285], [2.089, 8.317, 10.548], [6.217, 2.586, 6.409], [9.75, 4.507, 8.528], [2.625, 7.318, 12.797], [9.269, 3.171, 7.743], [0.504, 5.069, 7.661], [4.152, 6.164, 6.351], [0.719, 6.55, 5.498], [4.391, 9.491, 10.497], [3.755, 4.588, 6.582], [2.746, 2.304, 14.346], [2.544, 9.824, 8.656], [3.454, 4.271, 8.145], [8.505, 9.429, 11.926], [7.463, 6.754, 8.667], [5.167, 2.891, 13.118], [8.504, 1.321, 12.795], [3.888, 0.28, 6.662], [4.923, 3.544, 6.083], [3.333, 8.707, 9.583], [9.679, 10.195, 7.938], [3.996, 0.637, 20.86], [2.788, 2.456, 22.55], [0.062, 2.447, 22.744], [4.192, 7.697, 23.04], [2.82, 0.699, 24.501], [8.072, 0.699, 24.501], [0.163, 4.081, 18.438], [4.012, 7.679, 20.886], [0.056, 5.944, 22.749], [8.066, 4.198, 24.515], [1.505, 0.412, 20.307], [1.583, 4.386, 19.874], [5.709, 1.097, 17.274], [3.923, 4.286, 20.953], [9.439, 4.194, 23.04], [2.816, 4.196, 24.51], [0.381, 0.692, 24.559], [0.918, 2.134, 18.649], [2.78, 5.942, 22.553], [6.938, 6.733, 19.275], [8.029, 5.942, 22.554], [8.374, 5.862, 20.42], [8.039, 2.458, 22.554], [0.063, 9.442, 22.741], [6.949, 4.396, 20.381], [9.468, 5.769, 18.696], [1.53, 2.447, 24.132], [8.069, 7.695, 24.505], [1.681, 7.688, 19.58], [5.628, 7.702, 24.57], [5.24, 7.722, 18.876], [9.916, 0.742, 18.145], [9.191, 0.787, 20.98], [9.398, 4.109, 20.928], [4.192, 4.198, 23.039], [6.781, 2.45, 24.137], [5.309, 9.446, 22.748], [6.027, 4.248, 17.582], [1.039, 4.365, 16.756], [7.764, 0.724, 19.045], [9.081, 7.709, 20.96], [3.784, 2.448, 18.874], [9.562, 9.32, 18.858], [0.378, 7.695, 24.564], [5.24, 3.969, 19.394], [5.632, 0.698, 24.562], [9.444, 7.693, 23.037], [5.625, 4.198, 24.568], [8.291, 9.534, 20.352], [4.198, 0.7, 23.036], [2.817, 7.695, 24.507], [6.776, 5.947, 24.14], [5.313, 2.451, 22.747], [8.062, 2.51, 20.389], [5.305, 5.95, 22.753], [2.756, 9.42, 20.374], [2.786, 9.445, 22.551], [2.717, 6.014, 20.389], [0.38, 8.11, 17.62], [8.917, 2.91, 18.532], [1.529, 9.442, 24.132], [0.805, 10.035, 17.153], [8.039, 9.445, 22.552], [2.394, 2.228, 20.269], [0.375, 4.194, 24.566], [9.449, 0.694, 23.034], [6.779, 9.447, 24.134], [4.002, 9.506, 18.73], [6.355, 9.25, 19.814], [1.525, 5.942, 24.136], [6.073, 2.213, 20.12], [5.562, 0.555, 19.129], [7.66, 6.14, 17.2], [4.097, 5.908, 18.894], [0.171, 7.809, 12.407], [3.101, 0.981, 16.673], [4.721, 0.614, 14.544], [6.251, 9.183, 14.663], [9.298, 7.508, 16.512], [5.728, 7.504, 16.972], [3.404, 5.458, 16.305], [8.345, 4.493, 15.978], [1.643, 7.188, 16.46], [9.119, 1.19, 16.425], [3.904, 5.094, 12.817], [0.136, 1.292, 14.219], [7.45, 2.643, 16.786], [10.358, 5.775, 14.89], [0.847, 0.759, 10.425]]}, "structure_after_r2SCAN": {"cell_angstrom": [10.5, 10.5, 30.0], "elements": "O Si O O Si O O O O O O O Si Si O O Si Si O O Si O O O O O O Si Si O Si Si O Si Si Si O Si O O O Si Si O O O O O Si Si O O Si Si O O O O O O Si O O O O Si O O O O Si O O O O Hf O O Hf O O O O O O O Hf O O O O O O Hf O O O O Hf O O O Hf Hf O O Hf Hf O O O O O O O O Hf O Hf O Hf Hf O Hf O Hf O Hf O Hf Hf O Hf O O Hf O Hf Hf O O Hf O Hf Y O O Ba O Ba O O Ba O O O O Ba Y Ba Ba", "tags": "11101010001001110000010010011111101100010101111100010010000101001011001012222211221111222121212211221211112221111112122212222121211121212221121111111111111111111", "positions_angstrom": [[3.064, 5.841, 10.386], [1.72, 8.41, 12.289], [0.391, 2.597, 11.957], [10.174, 3.996, 5.43], [4.126, 1.737, 13.413], [6.128, 1.006, 5.908], [5.329, 1.473, 10.079], [4.032, 7.667, 8.532], [0.287, 7.834, 7.746], [8.171, 8.088, 8.096], [3.752, 0.993, 11.936], [9.475, 1.37, 5.822], [5.433, 10.312, 6.802], [3.448, 4.365, 9.753], [9.798, 8.549, 10.073], [6.37, -0.044, 11.904], [9.619, 8.668, 8.496], [2.504, 10.096, 7.064], [2.319, 4.42, 5.809], [2.261, 8.677, 6.262], [0.765, 8.012, 6.202], [6.768, 6.952, 10.094], [1.303, 0.606, 6.691], [10.314, 9.224, 5.591], [8.353, 7.154, 12.04], [5.412, 8.695, 6.485], [7.575, 3.194, 5.732], [2.781, 5.844, 12.008], [4.992, 0.312, 11.156], [4.857, 4.024, 10.471], [6.737, 6.774, 11.73], [7.84, 0.658, 11.706], [10.275, 4.285, 10.027], [4.936, 7.294, 7.227], [5.25, 4.24, 12.063], [0.886, 3.819, 11.117], [6.409, 2.52, 8.035], [6.594, 1.3, 9.096], [6.242, 6.45, 7.674], [2.231, 3.376, 10.243], [8.523, 5.543, 8.654], [9.357, 8.36, 11.64], [10.264, 0.127, 6.475], [7.895, 1.048, 10.041], [1.338, 5.056, 12.109], [1.738, 9.872, 12.889], [6.601, 5.135, 12.061], [5.75, 7.628, 12.566], [9.132, 2.937, 6.139], [0.816, 5.0, 6.062], [6.099, 10.469, 8.285], [2.15, 8.397, 10.645], [6.217, 2.586, 6.409], [9.75, 4.507, 8.528], [2.635, 7.204, 12.848], [9.269, 3.171, 7.743], [0.504, 5.069, 7.661], [4.152, 6.164, 6.351], [0.719, 6.55, 5.498], [4.476, 9.469, 10.415], [3.755, 4.588, 6.582], [2.816, 2.313, 14.117], [2.544, 9.824, 8.656], [3.454, 4.271, 8.145], [8.908, 9.88, 12.019], [7.463, 6.754, 8.667], [5.267, 2.881, 12.923], [8.201, 1.809, 12.693], [3.888, 0.28, 6.662], [4.923, 3.544, 6.083], [3.351, 8.704, 9.588], [9.679, 10.195, 7.938], [3.294, 0.012, 20.025], [2.092, 1.808, 21.693], [-0.634, 1.8, 21.888], [3.496, 7.05, 22.183], [2.124, 0.052, 23.644], [7.376, 0.052, 23.644], [-0.688, 3.437, 17.541], [3.338, 7.019, 20.049], [-0.64, 5.297, 21.892], [7.37, 3.551, 23.659], [0.827, -0.21, 19.375], [0.862, 3.794, 18.847], [5.059, 0.301, 16.66], [3.151, 3.557, 20.089], [8.743, 3.547, 22.183], [2.12, 3.549, 23.654], [-0.315, 0.045, 23.703], [0.092, 1.502, 17.798], [2.083, 5.294, 21.696], [6.212, 6.043, 18.459], [7.333, 5.295, 21.698], [7.687, 5.232, 19.55], [7.343, 1.811, 21.698], [-0.633, 8.795, 21.884], [6.255, 3.746, 19.522], [8.76, 5.271, 17.743], [0.834, 1.8, 23.275], [7.373, 7.048, 23.648], [0.991, 7.045, 18.904], [4.931, 7.055, 23.713], [4.512, 7.064, 18.156], [9.115, 0.07, 17.416], [8.574, 0.15, 20.121], [8.711, 3.472, 20.014], [3.496, 3.551, 22.183], [6.085, 1.803, 23.28], [4.612, 8.799, 21.891], [5.22, 3.598, 16.713], [0.09, 3.504, 15.788], [7.024, 0.027, 18.38], [8.402, 7.044, 20.116], [3.03, 1.825, 17.967], [8.829, 8.644, 18.071], [-0.319, 7.048, 23.708], [4.519, 3.329, 18.587], [4.936, 0.051, 23.706], [8.748, 7.046, 22.18], [4.929, 3.551, 23.712], [7.584, 8.872, 19.608], [3.502, 0.053, 22.179], [2.121, 7.048, 23.65], [6.08, 5.3, 23.283], [4.617, 1.804, 21.89], [7.329, 1.864, 19.56], [4.609, 5.303, 21.897], [1.982, 8.74, 19.558], [2.09, 8.798, 21.695], [1.967, 5.371, 19.547], [-0.619, 7.46, 16.694], [8.086, 2.264, 17.647], [0.833, 8.795, 23.275], [-0.071, 9.398, 16.264], [7.342, 8.798, 21.696], [1.678, 1.633, 19.375], [-0.321, 3.547, 23.709], [8.753, 0.047, 22.178], [6.083, 8.8, 23.277], [3.283, 8.837, 17.941], [5.654, 8.54, 19.113], [0.829, 5.295, 23.279], [5.341, 1.594, 19.333], [4.858, -0.156, 18.506], [6.743, 5.469, 16.366], [3.393, 5.247, 18.092], [0.19, 7.848, 12.38], [2.594, 0.056, 15.902], [4.924, 0.636, 14.206], [6.237, 8.984, 14.863], [8.262, 7.041, 15.604], [5.066, 7.011, 16.258], [2.524, 4.53, 15.648], [7.54, 3.862, 15.167], [0.61, 6.396, 15.646], [8.126, 0.385, 15.719], [3.966, 5.035, 12.737], [-0.332, 1.26, 14.167], [6.571, 2.035, 15.814], [9.428, 5.147, 14.06], [1.368, 0.707, 10.717]]}, "run_times": ["melt and quench of 2 cells with the learned potential PET-MAD, 64 runs (161 atoms): 1,936 to 6,638 s each on 4 vCPUs (AMD EPYC, Intel Xeon).", "r²SCAN relaxation, 128 runs (161 atoms): 107 to 960 s each on 16 vCPUs (AMD EPYC, Intel Xeon).", "HSE06 single point, 4 runs (161 atoms): 423 to 945 s each on 16 vCPUs (AMD EPYC, Intel Xeon)."]}